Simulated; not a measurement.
{"formula": "Gd2TeSe2", "space_group": "Immm", "property": "magnetic ordering temperature, exchange couplings and magnons", "method": {"name": "r²SCAN+rVV10 fit to collinear orders' energies, with a classical Monte Carlo", "program": "The DFT code and UppASD 6.0.2", "known_error": "Our tests had too few crystals with such spins to give its error."}, "notes": ["These values belong to the calculated collinear order, which may well not be the real one, and another order would have others.", "The couplings are from the energies of collinear orders, with the relaxed crystal held. 16 runs were made, in cells of up to 20 atoms. The k-meshes have 18 to 64 points.", "The model leaves out anisotropy, which can hold a collinear order against a small gain.", "The Curie–Weiss temperature is much rougher than an ordering temperature, and can have the wrong sign where couplings compete.", "A coupling's neighbours are the number of such pairs that an atom of its first site has, on average.", "With the same couplings, quantum spins S would have mean-field and Curie–Weiss temperatures (S + 1)/S times as large as these classical ones.", "The model leaves out the spins' dipolar energy, which matters where they order at a few kelvin.", "The values leave out spin–orbit coupling.", "The remaining notes are on the crystal's structure and ground state.", "The gap in r²SCAN+rVV10 is typically 20 to 30% too narrow, by our tests.", "With spin–orbit coupling a gap in r²SCAN+rVV10 is usually too narrow, so it needn't be nearer the real one than the gap without.", "r²SCAN+rVV10 can choose the wrong magnetic order, or give one to a crystal that really has none."], "caution": "Some of these results are doubtful; see the notes after them.", "structure": {"cell": {"a": 4.278, "b": 5.674, "c": 13.457}, "sites": [["Gd", "4i", 0, 0, 0.1651], ["Te", "2b", 0, 0.5, 0.5], ["Se", "4j", 0.5, 0, 0.308]], "relaxed_in": "r²SCAN+rVV10", "starting_structure": "a calculated one, made by putting other elements into a structure from the Materials Project or the Crystallography Open Database and relaxing it with the learned potential PET-OMat"}, "values": {"neel_temperature_K": null, "mean_field_temperature_K": null, "curie_weiss_temperature_K": -29, "model_keeps_the_order": false, "magnon_bandwidth_meV": null, "mean_spins_with_what_they_induce_μB": {"Gd": 7.0}, "chief_couplings": [{"pair": "Gd–Gd", "distance_Å": 4.22, "neighbours": 4, "spins": "half opposed", "J_meV": -0.48}, {"pair": "Gd–Gd", "distance_Å": 4.28, "neighbours": 2, "spins": "parallel", "J_meV": -0.24}, {"pair": "Gd–Gd", "distance_Å": 4.44, "neighbours": 1, "spins": "opposed", "J_meV": -0.56}, {"pair": "Gd–Gd", "distance_Å": 5.67, "neighbours": 2, "spins": "opposed", "J_meV": -0.93}, {"pair": "Gd–Gd", "distance_Å": 6.17, "neighbours": 2, "spins": "opposed", "J_meV": -1.23}, {"pair": "Gd–Gd", "distance_Å": 7.11, "neighbours": 4, "spins": "opposed", "J_meV": -0.04}]}, "ground_state": {"method": "r²SCAN+rVV10", "program": "dft", "energy_above_hull_meV_per_atom": 33, "magnetic_order": "antiferromagnetic"}, "notes_on_the_results": {"notes": ["They are fitted to E = −Σ J e·e over pairs of unit vectors, so a positive J favours parallel spins. There are 7 couplings, out to 7.2 Å, which take in those of longer bonds. Of the couplings, 1 is too small to tell from none, and taken as none. The model lacks a coupling between spins two steps apart along a row of neighbours, at 8.6 Å, which no order in a merely doubled cell can show. The fit misses the energies by 0.03 meV per spin, where those energies span 6.0 meV per spin.", "All of one atom's couplings add up to: Gd +4.54 meV. In such a sum each counts as positive where it favours this order. In the model, parallel spins lie 6.0 meV per spin above this order, with the structure held.", "Cooled in UppASD, the model ends in a spiral or canted state, 0.11 meV per spin below this order. That gain is 4.7% of the cooled state's energy. In that state the Gd–Gd pairs at 4.22 Å that are parallel in this order have a mean cosine of −0.24, and the Gd–Gd pairs at 4.22 Å that are opposed in this order have a mean cosine of −0.30.", "In a classical Monte Carlo (UppASD) the cooled state orders at 11 K, against 18 K in mean field. Since that state isn't the collinear order that was calculated, neither of its temperatures is given as a value."]}, "run_times": {"this_property": ["r²SCAN+rVV10 single point, 14 runs (spin-polarised): from 15 s (10 atoms, 30 k-points) to 34 s (10 atoms, 32 k-points) on 4 vCPUs (Intel Xeon), summing to 5.3 min.", "r²SCAN+rVV10 single point, 2 runs (20 atoms, 18 k-points, spin-polarised): 13 to 16 s each on 16 vCPUs (Intel Xeon).", "UppASD, classical Heisenberg Monte Carlo temperature scan with the model's ground state (4 spins and 30 couplings per cell, supercells of some thousands of spins): 30 s on 16 vCPUs (AMD EPYC).", "Together these used 37 vCPU-minutes."]}}